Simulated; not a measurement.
{"formula": "HfVSi2O7", "space_group": "C2", "property": "lattice thermal conductivity", "of": {"temperature_K": 600}, "method": {"name": "the phonons' Boltzmann equation with three-phonon, four-phonon and isotope scattering but none by spins, and wave-like tunnelling between branches, on forces from r²SCAN+U", "program": "The DFT code, phono3py 4.13 and FourPhonon 1.3, with our own scripts for the force constants", "known_error": "In our test of r²SCAN near 300 K on 7 crystals with such strongly damped phonons, it was typically a factor of 1.4 from the measured value, and mostly too low. None of those was a metal or a magnet, or held hydrogen."}, "notes": ["The crystal is taken as perfectly ordered, and any mixing of its elements on one kind of site, as in a solid solution, would usually lower the conductivity, and greatly if their masses differ widely.", "The conductivity is a mean over directions, for the perfect lattice as it is at 0 K, whether or not that survives to this temperature.", "The force constants were fitted to the forces in 70 randomly displaced supercells, with Born charges found by perturbation theory with PBEsol+U, on the crystal as relaxed in that, with a U of 2.4 eV on V.", "The forces are those of the antiferromagnetic state that was calculated, at 0 K. Heat that the spins carry is left out, and so is their scattering of phonons. That scattering would lower the lattice's part, above all where the spins are disordered. In our test at 300 K, MnF₂, MnO and MnTe, and NiO and Fe₂O₃ with a U, came out at 0.7 to 1.4 times their measured conductivities, but Cr₂O₃ at 3.4 times.", "The strongest bonds set the cubic forces' share, which says little of a loosely held atom.", "The carriers' medians are weighted by the heat that each mode carries, and that of the free path needn't be the product of the other two. These medians follow whichever modes still carry the heat, so more scattering can raise them.", "Branches are counted from the lowest at each wavevector.", "The phonons' mesh has 770 wavevectors, and a listed mode's share of the heat is that of all its equivalent wavevectors together. The modes nearest Γ also stand for the longer waves that the mesh misses, so their shares, and those of the lowest frequencies, depend on the mesh. The four-phonon rates are sampled at random, so the lifetime and share of a mode that is scattered mostly that way can be far off.", "Tunnelling between branches is in the conductivity, and is left out of the shares of the heat and of the medians.", "An element's sites are numbered in the order in which the structure lists them.", "The heat capacity and the diffusivity too are the vibrations' alone.", "Wavevectors q are in the reciprocal axes of the conventional cell. After ≡ comes the shortest equivalent one.", "The values leave out spin–orbit coupling.", "The remaining notes are on the crystal's structure and ground state.", "In our tests on oxides, the gap in r²SCAN with a U missed measured ones by 0.5 eV on average, and was about as often too wide as too narrow.", "r²SCAN+U can choose the wrong magnetic order, or give one to a crystal that really has none."], "caution": "Some of these results are doubtful; see the notes after them.", "structure": {"cell": {"a": 6.549, "b": 8.505, "c": 4.71, "beta": 102.14}, "sites": [["Hf", "2a", 0, 0, 0], ["V", "2a", 0, 0.3754, 0], ["Si", "4c", 0.2219, 0.6847, 0.4091], ["O", "2b", 0, 0.6733, 0.5], ["O", "4c", 0.1119, 0.1847, 0.2809], ["O", "4c", 0.2226, 0.8441, 0.2149], ["O", "4c", 0.2504, 0.0303, 0.7838]], "relaxed_in": "r²SCAN+U (U = 1 eV on V)", "starting_structure": "a calculated one from the Open Quantum Materials Database"}, "values": {"conductivity_W_per_m_K": 3.6, "conductivity_by_axis_W_per_m_K": {"a": 3.4, "b": 3.6, "c": 3.7}, "principal_conductivities_W_per_m_K": [3.3, 3.6, 3.9], "isotopically_pure_conductivity_W_per_m_K": 3.6, "conductivity_in_100_nm_grains_W_per_m_K": 2.7, "conductivity_by_axis_within_one_100_nm_grain_W_per_m_K": {"a": 2.7, "b": 2.5, "c": 2.8}, "frequency_below_which_heat_is_carried_in_100_nm_grains_cm-1": {"50%": 75, "90%": 334}, "percent_of_heat_by_the_lowest_three_branches_in_100_nm_grains": 78, "lattice_thermal_diffusivity_mm2_per_s": 1.2, "isochoric_heat_capacity_MJ_per_m3_K": 3.12, "heat_carriers": {"median_free_path_nm": 26, "median_speed_km_per_s": 3.4, "median_lifetime_ps": 6.2, "percent_of_heat_capacity_that_carries_half_the_heat": 0.48}, "frequency_below_which_heat_is_carried_cm-1": {"50%": 63, "90%": 250}, "percent_of_heat_by_frequency_cm-1": {"0 to 50": 36, "50 to 100": 42, "100 to 150": 7, "150 to 200": 2, "200 to 250": 3, "250 to 300": 1, "300 to 350": 2, "350 to 400": 1, "400 to 450": 1, "450 to 500": 1, "over 500": 4}, "percent_of_heat_by_branch": {"1": 38, "2": 31, "3": 15, "4": 1, "5": 1, "6": 1, "7 to 33": 14}, "modes_that_carry_the_most_heat": [{"branch": 1, "at": "q = (0, 1/5, 1/11)", "equivalent_wavevectors": 4, "frequency_cm-1": 31, "speed_km_per_s": 3.1, "lifetime_ps": 54, "percent_of_heat": 4.5}, {"branch": 1, "at": "q = (1/7, 1/5, 0)", "equivalent_wavevectors": 4, "frequency_cm-1": 36, "speed_km_per_s": 3.6, "lifetime_ps": 34, "percent_of_heat": 3.8}, {"branch": 2, "at": "q = (1/7, 0, −1/11)", "equivalent_wavevectors": 2, "frequency_cm-1": 33, "speed_km_per_s": 3.7, "lifetime_ps": 51, "percent_of_heat": 3.2}, {"branch": 2, "at": "q = (0, 0, 1/11)", "equivalent_wavevectors": 2, "frequency_cm-1": 30, "speed_km_per_s": 4.4, "lifetime_ps": 33, "percent_of_heat": 2.7}, {"branch": 2, "at": "q = (0, 1/5, 0)", "equivalent_wavevectors": 2, "frequency_cm-1": 36, "speed_km_per_s": 4.6, "lifetime_ps": 22, "percent_of_heat": 2.5}, {"branch": 3, "at": "q = (0, 1/5, 0)", "equivalent_wavevectors": 2, "frequency_cm-1": 51, "speed_km_per_s": 6.2, "lifetime_ps": 12, "percent_of_heat": 2.5}, {"branch": 3, "at": "q = (0, 0, 1/11)", "equivalent_wavevectors": 2, "frequency_cm-1": 46, "speed_km_per_s": 6.8, "lifetime_ps": 12, "percent_of_heat": 2.4}, {"branch": 1, "at": "q = (1/7, 0, 0)", "equivalent_wavevectors": 2, "frequency_cm-1": 28, "speed_km_per_s": 4.0, "lifetime_ps": 29, "percent_of_heat": 2.3}], "heat_capacity_weighted_anharmonic_linewidth_percent_of_frequency": 4.3, "cubic_forces_at_classical_thermal_displacements_percent_of_harmonic": 20, "four_phonon_percent_of_heat_carrying_phonons_scattering": 20, "tunnelling_percent_of_conductivity": 15}, "ground_state": {"method": "r²SCAN+U", "program": "dft", "energy_above_hull_meV_per_atom": 48, "magnetic_order": "antiferromagnetic"}, "notes_on_the_results": {"notes": ["The direction of the lowest principal value lies 22° from a.", "The conductivity would be 27% higher without four-phonon scattering, and unchanged in the relaxation-time approximation.", "Our own correction for the longest sound waves, which phono3py's mesh samples poorly, gives 14% of the conductivity.", "The grains' walls are taken to scatter every phonon. The conductivity in grains includes 0.53 W/(m K) of tunnelling, which was calculated again with the walls' scattering added to the modes' widths. The values by axis within one grain include tunnelling.", "Tunnelling isn't calculated again for the mean values without four-phonon scattering and with one isotope of each element, but is held at 0.52 W/(m K).", "By the fitted force constants, the lowest optical mode at Γ is 138 cm⁻¹, moving the atoms mostly along b, with 84% of its kinetic energy on O (65% on O1 and 13% on O3) and 10% on Hf; and the lowest mode of the waves that double the cell, at q = (1, 0, 1/2) ≡ (0, 1, 1/2), is 65 cm⁻¹, with 50% of its kinetic energy on O (29% on O1 and 14% on O3) and 34% on Hf. A mode can be low because its atoms are heavy, so these shares needn't show which atom is held most loosely.", "At 600 K its phonons are strongly damped. Heat then also shifts their frequencies, which is left out, and can change the value by a third or more.", "A separate calculation of its harmonic spectrum, by frozen waves, found no imaginary mode at its own wavevectors."]}, "run_times": {"this_property": ["Drawing of randomly displaced supercells: 3 s on 4 vCPUs (AMD EPYC).", "r²SCAN+U single point, 74 runs (spin-polarised): from 12 s (66 atoms, 4 k-points) to 59 s (110 atoms, 2×2×2 k-mesh) on 16 vCPUs (AMD EPYC), summing to 33 min.", "PBEsol+U single point (22 atoms, 36 k-points, spin-polarised): 25 s on 4 vCPUs (AMD EPYC).", "PBEsol+U single point (22 atoms, 144 k-points, spin-polarised): 27 s on 16 vCPUs (AMD EPYC).", "PBEsol+U relaxation (22 atoms, 36 k-points, spin-polarised, 5 steps): 18 s on 16 vCPUs (AMD EPYC).", "PBEsol+U single point with band energies, 2 runs (22 atoms, 144 k-points, spin-polarised): 21 s (bands at 15 k-points) and 42 s (bands at 107 k-points) on 16 vCPUs (AMD EPYC).", "PBEsol+U DFPT permittivity and Born charges with their ground state (22 atoms, 60 k-points, further k-points of its own for the field's response, spin-polarised): 66 s on 16 vCPUs (AMD EPYC).", "phono3py and FourPhonon, phonon Boltzmann transport with three-phonon scattering and randomly sampled four-phonon processes, after a fit of force constants to given forces (11 atoms, 770 three-phonon q-points): 6.8 min on 16 vCPUs (AMD EPYC).", "Together these used 11 vCPU-hours."]}}